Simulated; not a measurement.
{"formula": "FeTaTe3", "space_group": "P2_1/m", "property": "dielectric response", "method": {"name": "PBEsol+U (U = 3.5 eV on Fe and 2.5 eV on Ta) perturbation theory, at 0 K, in its magnetic order", "program": "dft", "known_error": "In our tests of PBEsol on magnetic insulators, nearly all with a U, the electronic permittivity was typically 17% above the measured one (17 crystals, whose mean errors ran from 5 to 40%), and the static one typically 15% off, mostly too high, and at worst by about 43% (19, many measured at room temperature), but no tested crystal was made of layers or chains or had a moment on a 4d or 5d metal."}, "notes": ["The remaining notes are on the crystal's structure and ground state.", "r²SCAN's large moments can open a gap in a chalcogenide or pnictide of Fe, Co or Ni that is really a metal, as FeSe is, though a real gap may also be over twice as wide.", "r²SCAN+rVV10 can choose the wrong magnetic order, or give one to a crystal that really has none."], "caution": "Some of these results are doubtful; see the notes after them.", "values": {"static_permittivity": null, "electronic_permittivity": null, "ionic_permittivity": null, "refractive_index": null, "principal_refractive_indices": null, "birefringence": null, "reflectance_below_the_gap": null, "electronic_polarisability_Å3_per_formula_unit": null, "static_permittivity_tensor": null, "electronic_permittivity_tensor": null, "born_charges_e": null, "infrared_active_frequencies_cm-1": null, "permittivity_that_each_adds": null, "other_optical_frequencies_cm-1": null, "highest_polar_longitudinal_frequency_cm-1": null}, "structure": {"cell": {"a": 7.625, "b": 3.692, "c": 10.415, "beta": 114.09}, "sites": [["Fe", "2e", 0.0342, 0.25, 0.402], ["Ta", "2e", 0.9607, 0.25, 0.8008], ["Te", "2e", 0.2285, 0.25, 0.6783], ["Te", "2e", 0.3239, 0.25, 0.3387], ["Te", "2e", 0.7865, 0.25, 0.0005]], "relaxed_in": "r²SCAN+rVV10", "starting_structure": "a calculated one from the Materials Project"}, "ground_state": {"method": "r²SCAN+rVV10", "program": "dft", "energy_above_hull_meV_per_atom": 0, "magnetic_order": "antiferromagnetic"}, "notes_on_the_results": {"notes": ["In r²SCAN+rVV10 the gap is under 0.3 eV, so the crystal was relaxed again in PBEsol+U, with a U of 3.5 eV on Fe and 2.5 eV on Ta. These results are for that crystal, and the structure that is given is the one from which it began. The new cell is 0.3% smaller, and its gap on the k-mesh is 0.17 eV.", "The numbers that follow are only as calculated, and are too unsure to count as results. In PBEsol+U the least direct gap is only 0.29 eV, under our limit of 0.3 eV, below which the response to a field may not be converged.", "The k-mesh may be coarse for the vibrations. It wasn't refined further, since a small error in their forces would change the static permittivity by under 4%.", "Electronic permittivity ε∞, with the ions held: 53.61 along b, and from 14.55 to 24.67 in the plane of a and c, with a mean of 30.95. Well below the gap and above the vibrations, the mean gives a refractive index of 5.563, and the birefringence is 3.507. Light that passes straight through the layers has indices of 4.959 and 7.322, which differ by 2.363. The least direct gap is only 0.29 eV in PBEsol+U, whose gaps are usually too narrow, so the electronic permittivity and the figures that follow from it may be too large. In our tests r²SCAN's ε∞ was 7% above measurement in GaAs, but 29% in Cu₂O, whose band edge has d states.", "Born charges in e, as means over directions: Fe −0.13 (principal values −1.08, −0.04 and +0.72), Ta +1.37 (principal values +0.90, +1.37 and +1.83), Te1 −0.75 (principal values −1.93, −0.23 and −0.09), Te2 −0.07 (principal values −0.34, −0.21 and +0.33), Te3 −0.41 (principal values −1.09, −0.28 and +0.14).", "Static permittivity, with the ions free and the cell held: 54.5 along b, and from 14.7 to 25.9 in the plane of a and c, with a mean of 31.7. For a field straight across the layers the static permittivity is 14.8. Of the 0.73 that the ions add to the mean permittivity, 0.19 comes from the vibration at 141 cm⁻¹ (kinetic energy 78% Te and 14% Fe), 0.15 from that at 67 cm⁻¹ (82% Te and 13% Fe) and 0.11 from that at 163 cm⁻¹ (62% Te and 35% Ta). The polar vibrations' mean frequency, weighted by what each adds and taken over inverse squares, is 108 cm⁻¹.", "Optical vibrations at Γ, without the longitudinal shift, run from 44 to 250 cm⁻¹, and number 27. The lowest optical vibration's kinetic energy is 58% Te, 32% Ta and 10% Fe, and the highest one's 67% Fe and 29% Te. With the field that a long polar wave brings, the highest frequency in any direction is 250 cm⁻¹.", "Spin–orbit coupling closes the gap in r²SCAN+rVV10, so these values, which leave it out, may be far off."]}, "run_times": {"this_property": ["r²SCAN+U+rVV10 single point, 8 runs (10 atoms, spin-polarised): from 12 s (18 k-points, light settings) to 25 s (36 k-points) on 4 vCPUs (AMD EPYC), summing to 2.5 min.", "r²SCAN+U+rVV10 single point (10 atoms, 144 k-points, spin-polarised): 27 s on 16 vCPUs (AMD EPYC).", "r²SCAN+U+rVV10 search for the lowest filling of the orbitals, 2 runs (10 atoms, 12 k-points, spin-polarised, light settings): 22 to 48 s each on 4 vCPUs (AMD EPYC).", "r²SCAN+U+rVV10 relaxation, 2 runs (10 atoms, spin-polarised): 28 s (70 k-points, 8 steps) and 33 s (140 k-points, 3 steps) on 16 vCPUs (AMD EPYC).", "PBEsol+U single point, 9 runs (10 atoms, spin-polarised): from 8 s (18 k-points, light settings) to 62 s (144 k-points) on 4 vCPUs (AMD EPYC), summing to 3.1 min.", "PBEsol+U search for the lowest filling of the orbitals, 2 runs (10 atoms, 12 k-points, spin-polarised, light settings): 10 to 28 s each on 4 vCPUs (AMD EPYC).", "PBEsol+U relaxation, 2 runs (10 atoms, spin-polarised): 23 s (70 k-points, 7 steps) and 23 s (140 k-points, 2 steps) on 16 vCPUs (AMD EPYC).", "PBEsol+U single point with band energies, 3 runs (10 atoms, 140 k-points, spin-polarised): from 26 s (bands at 64 k-points) to 47 s (bands at 164 k-points) on 16 vCPUs (AMD EPYC), summing to 1.7 min.", "PBEsol+U single point with band energies (10 atoms, 140 k-points, bands at 15 k-points, spin-polarised): 49 s on 4 vCPUs (AMD EPYC).", "PBEsol+U DFPT Γ-point phonons, permittivity and Born charges with their ground state (10 atoms, 140 k-points, 2,016-point k-mesh for the field's response in a reduced basis, spin-polarised): 22 min on 32 vCPUs (Intel Xeon).", "PBEsol+U DFPT permittivity and Born charges with their ground state (10 atoms, 560 k-points, spin-polarised): 72 min on 32 vCPUs (Intel Xeon).", "Together these used 52 vCPU-hours."]}}